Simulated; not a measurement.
{"formula": "Ce2PuHf3N6", "space_group": "C2/m", "property": "relaxed structure and formation energy", "method": {"name": "r²SCAN", "program": "dft", "known_error": "On compounds of Pa to Cm in our tests, with or without rVV10, it missed over 50 measured formation enthalpies by 0.07 to 0.08 eV per atom and 147 volumes by 2.2% on average."}, "notes": ["A learned potential took the relaxation's first steps, and DFT finished it. No distortion of lower symmetry was looked for, except any that an order of spins or orbitals brings, so the crystal may be unstable against one.", "The values with spin–orbit coupling rest on a further run, with no atom moved and the spins started along c. All the others leave it out. With Pa to Cm we haven't tested the coupling's effect on the formation energy against measurement, and it can differ much between functionals and between programs.", "The hull is built from a list of measured and predicted phases of these elements, in the same method. Most of those were relaxed by a learned potential and then loosely by DFT, which in a few left the potential's cell as it was.", "In our tests the cohesive energies of 22 transition metals missed by 0.4 eV per atom on average, and a compound carries its elements' errors in proportion.", "In our tests the cohesive energies of Th to Cm missed by up to 1 eV per atom.", "The density takes Pu's mass number as 244.", "The states at the Fermi level are averaged over about 0.1 eV.", "A label such as Hf1 counts that element's sites, in the structure's order.", "Our list of phases has no other structure of this formula, so none was compared.", "r²SCAN leaves the 4f electron of trivalent Ce at the Fermi level, which can make an insulator a metal. A partly filled 4f shell has several states in r²SCAN, and a calculation can end in one that is up to 0.1 eV per atom above the lowest.", "A partly filled 5f shell has several states in r²SCAN, and a calculation can end in one that is up to 0.1 eV per atom above the lowest, with another gap and another ranking of the magnetic orders. In our tests, r²SCAN's volumes for metals with moments on plutonium ran from 6% too small to 10% too large.", "The moments on plutonium are the spins alone, without the orbital moment, which opposes the spin and is usually as large or larger. The real moments on plutonium, and their order, may be quite different, and in many such metals they vanish. With five 5f electrons plutonium's real moment is about 1 μB at most, and with six it is zero, so a larger spin here doesn't mean a larger real moment.", "Plutonium has no stable isotope, so this crystal is radioactive.", "DFT can miss strong correlation in the 5f bands of plutonium, so the real states at the Fermi level may be quite different.", "r²SCAN can give a metal moments that are too large, or that the real one lacks, and can choose the wrong order.", "The moment on Ce is the spin alone, without the orbital moment, which opposes the spin and is usually larger."], "caution": "Some of these results are doubtful; see the notes after them.", "values": {"formation_energy_eV_per_atom": -1.857, "energy_above_hull_meV_per_atom": 11, "cohesive_energy_eV_per_atom": 6.77, "band_gap_eV": 0.0, "states_at_fermi_level_per_eV_per_atom": 0.58, "unenhanced_sommerfeld_coefficient_mJ_per_K2_per_mol_of_atoms": 1.38, "density_g_per_cm3": 11.75, "volume_Å3_per_atom": 13.47, "magnetic_order": "antiferromagnetic", "kind_of_order_is_decided_in_this_method": false, "net_moment_μB_per_formula_unit": 0.0, "formation_energy_with_spin_orbit_eV_per_atom": -1.855, "band_gap_with_spin_orbit_eV": 0.0, "states_at_fermi_level_with_spin_orbit_per_eV_per_atom": 0.65, "dimensions_of_bonding": 3, "is_polar": false, "nearest_neighbours_Å": {"Hf–N": 2.24, "Pu–N": 2.52, "Ce–N": 2.53}, "neighbours": {"Ce": "6 N (2 at 2.53 and 4 at 2.54 Å), 4 Ce (2 at 3.28 and 2 at 3.29 Å), 2 Pu at 3.29 Å and 6 Hf (1 at 3.43 and 5 at 3.45 Å) [CeN₆ octahedron, angles 81 to 99°]", "Pu": "6 N (4 at 2.52 and 2 at 2.53 Å), 2 Pu at 3.29 Å, 4 Ce at 3.29 Å and 6 Hf at 3.44 Å [PuN₆ octahedron, angles 81 to 99°]", "Hf1 and Hf2": "6 N at 2.24 to 2.26 Å, 6 Hf at 3.29 Å, 2 Pu at 3.44 Å and 4 Ce at 3.43 to 3.45 Å [HfN₆ octahedron, angles 86 to 94°]", "N1": "3 Hf (1 at 2.24 and 2 at 2.25 Å) and 3 Ce at 2.54 Å", "N2": "3 Hf (2 at 2.24 and 1 at 2.26 Å), 2 Ce at 2.53 Å and 1 Pu at 2.53 Å", "N3": "3 Hf (1 at 2.24 and 2 at 2.25 Å), 2 Pu at 2.52 Å and 1 Ce at 2.54 Å"}, "lowest_mixture_of_other_formulas": [{"formula": "CeHfN2", "space_group": "R-3m", "share_of_atoms": 0.667, "formation_energy_eV_per_atom": -1.874, "structure_is_by_analogy": true}, {"formula": "PuHfN2", "space_group": "R-3m", "share_of_atoms": 0.333, "formation_energy_eV_per_atom": -1.859, "structure_is_by_analogy": true}], "energy_above_that_mixture_meV_per_atom": 11}, "structure": {"cell": {"a": 14.924, "b": 3.289, "c": 6.887, "beta": 107.01}, "sites": [["Ce", "4i", 0.3329, 0, 0.6664], ["Pu", "2a", 0, 0, 0], ["Hf", "2c", 0, 0, 0.5], ["Hf", "4i", 0.334, 0, 0.1657], ["N", "4i", 0.157, 0, 0.6066], ["N", "4i", 0.1754, 0, 0.0607], ["N", "4i", 0.4909, 0, 0.2716]], "relaxed_in": "r²SCAN", "before_relaxation": {"source": "a calculated one from the Alexandria database", "space_group": "C2/m", "cell": {"a": 14.832, "b": 3.308, "c": 6.836, "beta": 105.96}, "sites": [["Ce", "4i", 0.3337, 0, 0.6676], ["Pu", "2a", 0, 0, 0], ["Hf", "2c", 0, 0, 0.5], ["Hf", "4i", 0.3341, 0, 0.1657], ["N", "4i", 0.1582, 0, 0.6044], ["N", "4i", 0.1739, 0, 0.0634], ["N", "4i", 0.4923, 0, 0.2669]]}}, "notes_on_the_results": {"notes": ["Through its 6 N, Ce shares edges with 4 Ce, 2 Pu and 6 Hf, and corners with 6 Hf. Through its 6 N, Pu shares edges with 4 Ce, 2 Pu and 6 Hf, and corners with 6 Hf. Through its 6 N, Hf1 shares edges with 4 Ce, 2 Pu and 6 Hf, and corners with 2 Ce and 4 Pu. Through its 6 N, Hf2 shares edges with 4 Ce, 2 Pu and 6 Hf, and corners with 5 Ce and 1 Pu.", "The formation energy is relative to fcc Ce, distorted δ-Pu (not its usual form, antiferromagnetic in r²SCAN, unlike the real metal), hcp Hf and N₂ molecules.", "The magnetic order is undecided, since the lowest states are too close to rank with confidence."]}, "run_times": {"relaxation_and_ground_state": ["The learned potential PET-OMat, first guess at the structure, which DFT may not use (12 atoms): 10 s on 4 vCPUs (AMD EPYC).", "r²SCAN single point (12 atoms, 64 k-points, spin-polarised): 35 s on 4 vCPUs (AMD EPYC).", "r²SCAN single point, 21 runs (spin-polarised): from 26 s (24 atoms, 135 k-points, light settings) to 17 min (12 atoms, 648 k-points) on 16 vCPUs, summing to 56 min.", "r²SCAN single point, 2 runs (24 atoms, spin-polarised, light settings): 3.0 min (144 k-points) and 4.1 min (120 k-points) on 32 vCPUs (AMD EPYC).", "r²SCAN relaxation, 5 runs (spin-polarised): from 3.9 min (12 atoms, 648 k-points, 5 steps) to 33 min (12 atoms, 648 k-points, 4 steps) on 16 vCPUs, summing to 56 min.", "r²SCAN single point with band energies (24 atoms, 324 k-points, bands at 180 k-points, spin-polarised): 4.7 min on 16 vCPUs (Intel Xeon).", "r²SCAN single point with density of states (24 atoms, 60 k-points, 480-point k-mesh for the density of states, spin-polarised): 2.0 min on 16 vCPUs (Intel Xeon).", "r²SCAN+SOC single point with density of states (24 atoms, 60 k-points, 480-point k-mesh for the density of states): 31 min on 16 vCPUs (Intel Xeon).", "Together these used 44 vCPU-hours."]}}